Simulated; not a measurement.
{"material": "amorphous Si₅₄Al₂₅B₁₄Ti₇ oxide", "family": "silicate glasses and oxynitrides", "design": {"base": "Si", "second": "B", "second_percent": 14, "third": "Al", "third_percent": 25, "fourth": "Ti", "fourth_percent": 7, "nitrogen": 0}, "nominal_atomic_percent": {"Al": 8.91, "B": 4.99, "O": 64.35, "Si": 19.25, "Ti": 2.5}, "method": "One cell of this glass, which learned potentials quenched from the melt and DFT then relaxed. One cell's values scatter about the glass's. Springs kept the hot anions from pairing. So fast a quench leaves more disorder than a real glass has, and the composition may really crystallise or unmix. VASP then calculated the cells in r²SCAN+rVV10 at one k-point, without spin. A cell counts as relaxed if no force is over 0.15 eV/Å. A learned potential proposes how the ions follow a strain or a field, and directions in which it slides are pinned. That can leave one cell's modulus a fifth too high. The moduli are Voigt's averages, an upper bound. Neighbours are counted within 1.32 times the cation's usual distance to its three nearest anions, and their means are over the cations. The mean bond length averages each kind of bond's median. The formation energy is from the elements' crystals and molecules, whose runs had their own cutoff and k-meshes, with no correction. The electrons' responses are plain r²SCAN's. The spectrum is of independent electrons on a finer mesh, with the empty bands raised by HSE06's shift. Tauc's line is fitted where α is 30,000 to 100,000 per cm, and no gap is given where it ends well below the cells' lowest transitions. The index is at 633 nm, from ε∞ in a finite field, with that spectrum's dispersion.", "check_against_measurements": {"summary": "Against measurements on dense films and bulk glasses of oxides and oxynitrides, this method's mean error, and its root-mean-square error in a change, were: density 1% low and 5% (45 cases); Young's modulus 18% low and 21% (29 cases); index 1% high and 3% (34 cases); dielectric constant κ 3% low and 37% (76 cases); Tauc gap 13% low and 23% (31 cases, and 1 with no value). Over amorphous materials of all sorts, they were 1% high and 2% for 50 bond lengths, and 1% high and 13% for 53 coordination numbers. No formation energy or thermal conductivity was compared.", "properties": {"density": {"bar": "met", "least_change_taken_as_resolved": "12%"}, "Young's modulus": {"bar": "missed, with an error in a change of 21% (23% among films), against a bar of 11% and 64% for predicting no change", "least_change_taken_as_resolved": "26%"}, "refractive index": {"bar": "missed, with an error in a change of 4.1% among films, against a bar of 3.5% and 19% for predicting no change", "least_change_taken_as_resolved": "7%"}, "dielectric constant κ": {"bar": "missed, with an error in a change of 37% (45% among films), against a bar of 15% and 90% for predicting no change", "least_change_taken_as_resolved": "57%"}, "Tauc gap": {"bar": "missed, with an error in a change of 23%, against a bar of 9% and 39% for predicting no change", "least_change_taken_as_resolved": "26%"}, "mean bond length": {"bar": "missed, with an error in a change of 2.7% among films, against a bar of 2% and 22% for predicting no change", "least_change_taken_as_resolved": "4%"}, "mean coordination number": {"bar": "missed, with an error in a change of 13% (15% among films), against a bar of 10% and 69% for predicting no change", "least_change_taken_as_resolved": "17%"}}}, "atoms_in_the_cell": {"Al": 9, "B": 5, "O": 65, "Si": 20, "Ti": 2}, "density_g_per_cm3": 2.282, "youngs_modulus_gpa": 62.355, "mean_coordination": 3.889, "mean_bond_length_angstrom": 1.645, "formation_energy_ev_per_atom": -2.956, "static_dielectric_constant": 4.408, "refractive_index": 1.517, "tauc_gap_ev": 4.621, "bulk_modulus_gpa": 39.882, "shear_modulus_gpa": 25.155, "electronic_dielectric_constant": 2.269, "hse06_gap_between_levels_at_gamma_ev": 4.349, "failures": [], "structure_from_the_learned_potential": {"cubic_cell_side_angstrom": 11.315, "positions_angstrom": {"Al": [[2.592, 1.174, 11.173], [2.475, 0.736, 3.083], [0.419, 4.774, 5.398], [1.949, 6.162, 6.998], [7.527, 7.874, 3.472], [1.977, 9.525, 7.22], [1.132, 3.187, 8.094], [3.712, 7.289, 8.671], [4.893, 1.42, 1.082]], "B": [[0.233, 2.797, 3.233], [5.356, 5.965, 10.299], [1.315, 6.5, 10.0], [10.361, 10.287, 4.809], [10.12, 2.176, 1.472]], "O": [[1.306, 7.921, 6.53], [10.773, 0.344, 10.035], [0.858, 4.725, 7.133], [10.47, 9.122, 5.598], [1.978, 5.588, 5.144], [4.903, 10.536, 8.301], [7.007, 9.339, 4.243], [7.052, 10.253, 9.695], [4.283, 1.451, 6.872], [6.797, 8.994, 0.687], [5.412, 8.242, 6.06], [8.853, 7.785, 10.899], [10.667, 3.158, 2.22], [5.189, 6.975, 9.404], [5.973, 0.264, 0.429], [3.264, 0.764, 1.448], [3.692, 6.621, 7.004], [4.492, 4.882, 10.243], [4.143, 6.613, 4.411], [11.132, 2.898, 9.17], [0.786, 8.163, 3.806], [6.379, 2.976, 6.386], [1.151, 1.847, 3.062], [1.085, 1.911, 11.262], [1.904, 6.302, 11.206], [9.901, 0.972, 2.087], [9.956, 0.475, 7.549], [9.678, 10.256, 3.66], [9.837, 2.361, 0.145], [6.487, 4.083, 4.039], [7.146, 9.864, 6.998], [5.312, 10.85, 5.452], [2.972, 8.952, 8.647], [0.02, 6.785, 9.795], [6.279, 6.1, 11.302], [9.047, 10.14, 0.944], [3.814, 4.04, 3.915], [2.66, 3.397, 8.926], [0.122, 10.015, 1.829], [2.143, 6.449, 8.851], [1.973, 8.299, 1.531], [0.928, 1.92, 6.863], [6.325, 6.938, 2.664], [5.13, 4.777, 1.867], [8.346, 4.6, 5.947], [2.182, 10.342, 3.332], [10.809, 6.406, 5.455], [8.743, 7.929, 2.241], [0.087, 3.521, 4.392], [5.284, 2.98, 8.749], [2.833, 10.577, 6.235], [2.354, 5.85, 2.526], [8.992, 6.848, 7.921], [2.784, 11.313, 9.886], [10.086, 9.323, 8.924], [4.177, 7.043, 1.059], [11.061, 0.088, 5.211], [5.936, 5.592, 6.138], [5.408, 2.297, 2.439], [4.015, 2.333, 10.972], [6.744, 0.975, 7.956], [3.497, 1.121, 4.409], [0.673, 10.642, 7.73], [4.642, 9.58, 10.68], [8.114, 7.135, 4.98]], "Si": [[3.933, 0.341, 5.712], [10.565, 10.819, 8.714], [6.53, 10.721, 8.233], [5.643, 2.066, 7.478], [4.066, 3.414, 9.706], [5.57, 6.273, 1.456], [0.049, 0.626, 6.702], [6.778, 4.289, 5.598], [5.223, 3.727, 3.08], [6.269, 9.585, 5.618], [11.026, 1.944, 10.444], [3.086, 5.479, 3.919], [10.004, 10.703, 2.107], [1.295, 9.25, 2.638], [3.824, 10.204, 9.448], [8.381, 8.657, 0.877], [2.603, 6.857, 1.259], [0.183, 7.924, 5.256], [6.146, 10.141, 11.08], [4.887, 6.766, 5.832]], "Ti": [[9.748, 7.611, 9.387], [8.951, 6.276, 6.177]]}}, "structure_relaxed_by_dft": {"cubic_cell_side_angstrom": 11.322, "positions_angstrom": {"Al": [[2.57, 1.209, 11.175], [2.323, 0.827, 3.084], [0.417, 4.802, 5.448], [1.959, 6.188, 7.043], [7.542, 7.862, 3.474], [1.955, 9.527, 7.229], [1.128, 3.224, 8.128], [3.745, 7.312, 8.694], [4.825, 1.408, 1.14]], "B": [[0.073, 2.83, 3.377], [5.41, 5.948, 10.288], [1.325, 6.602, 10.024], [10.451, 10.37, 4.726], [10.246, 2.027, 1.45]], "O": [[1.296, 7.926, 6.561], [10.827, 0.383, 10.035], [0.875, 4.76, 7.175], [10.559, 9.192, 5.508], [1.988, 5.566, 5.152], [4.879, 10.541, 8.311], [7.06, 9.328, 4.269], [7.01, 10.272, 9.725], [4.249, 1.413, 6.838], [6.752, 8.982, 0.692], [5.436, 8.246, 6.07], [8.82, 7.799, 10.887], [10.387, 2.949, 2.426], [5.236, 6.968, 9.396], [5.868, 0.232, 0.457], [3.166, 0.793, 1.473], [3.694, 6.651, 7.019], [4.517, 4.88, 10.241], [4.132, 6.657, 4.416], [11.088, 2.953, 9.158], [0.889, 8.066, 3.829], [6.309, 2.978, 6.38], [1.18, 2.112, 3.176], [1.105, 2.028, 11.216], [1.867, 6.5, 11.264], [10.567, 0.721, 1.719], [9.956, 0.53, 7.57], [9.821, 10.341, 3.544], [9.872, 2.388, 0.175], [6.536, 4.074, 4.05], [7.142, 9.866, 7.023], [5.313, 10.834, 5.433], [2.952, 8.965, 8.653], [0.031, 6.874, 9.756], [6.368, 6.04, 11.273], [8.989, 10.172, 0.9], [3.872, 4.073, 3.939], [2.64, 3.411, 8.98], [0.017, 9.457, 1.638], [2.177, 6.472, 8.895], [2.337, 8.388, 1.72], [0.949, 1.95, 6.904], [6.368, 6.902, 2.649], [5.227, 4.709, 1.845], [8.326, 4.597, 6.033], [1.703, 10.523, 3.284], [10.816, 6.43, 5.488], [8.741, 7.978, 2.234], [11.17, 3.58, 4.509], [5.234, 2.933, 8.751], [2.827, 10.519, 6.202], [2.413, 5.842, 2.507], [8.989, 6.902, 7.92], [2.771, 0.015, 9.905], [10.055, 9.382, 8.931], [4.272, 6.943, 0.979], [11.043, 0.188, 5.215], [5.913, 5.591, 6.131], [5.37, 2.247, 2.509], [4.011, 2.339, 11.015], [6.715, 0.967, 7.941], [3.449, 1.023, 4.363], [0.66, 10.668, 7.717], [4.601, 9.543, 10.673], [8.143, 7.1, 4.964]], "Si": [[3.915, 0.293, 5.681], [10.573, 10.864, 8.719], [6.509, 10.724, 8.249], [5.597, 2.044, 7.466], [4.061, 3.414, 9.738], [5.663, 6.203, 1.423], [0.036, 0.682, 6.71], [6.772, 4.287, 5.621], [5.264, 3.71, 3.101], [6.292, 9.586, 5.628], [11.031, 1.992, 10.43], [3.103, 5.493, 3.929], [10.159, 10.528, 1.946], [1.269, 9.161, 2.627], [3.793, 10.213, 9.455], [8.343, 8.672, 0.859], [2.711, 6.892, 1.283], [0.206, 7.928, 5.258], [6.089, 10.129, 11.1], [4.88, 6.783, 5.84]], "Ti": [[9.743, 7.658, 9.387], [8.957, 6.268, 6.201]]}}, "run_times": ["melt and quench on the learned potential PET-MAD-S 1.6 (with VASP's single points, to correct its pressure), 6 runs (98 to 101 atoms): 2,968 to 5,062 s each on 4 vCPUs (AMD EPYC, Intel Xeon).", "r²SCAN+rVV10 relaxation in VASP, 6 runs (98 to 101 atoms): 241 to 866 s each on 16 vCPUs (AMD EPYC, Intel Xeon).", "r²SCAN response to a field in VASP, 4 runs (98 to 101 atoms): 1,063 to 2,038 s each on 16 vCPUs (AMD EPYC, Intel Xeon).", "r²SCAN response to a field in VASP (again, by damped steps, as the Born charges had missed their sum rule), 4 runs (98 to 101 atoms): 1,653 to 2,384 s each on 16 vCPUs (AMD EPYC).", "r²SCAN+rVV10 force constants in VASP, 4 runs (98 to 101 atoms): 467 to 799 s each on 16 vCPUs (AMD EPYC).", "r²SCAN+rVV10 elastic constants in VASP, 6 runs (98 to 101 atoms): 798 to 1,429 s each on 16 vCPUs (AMD EPYC, Intel Xeon).", "HSE06 levels in VASP, 4 runs (98 to 101 atoms): 123 to 182 s each on 16 vCPUs (AMD EPYC, Intel Xeon).", "r²SCAN optical spectrum in VASP, 4 runs (98 to 101 atoms): 456 to 859 s each on 16 vCPUs (AMD EPYC)."]}